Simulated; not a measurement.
{"material": "amorphous AlN", "defect": "Ge in place of Al", "method": "These results are calculated by density functional theory, in the hybrid HSE06 unless a key names another functional. The film is modelled by 6 periodic cells, with no surface, which were chosen from 12 for a low energy and a wide gap. First the learned potential PET-MAD-S 1.6 quenched them from the melt at about 100 K/ps, with springs to keep hot anions from pairing. r²SCAN then aged each by keeping whichever of over 100 local disturbances lowered it, and r²SCAN+rVV10 relaxed it to zero stress. Plain r²SCAN then relaxed its atoms once more. Each site is a random Al atom of a cell. The film only relaxes about the defect, and isn't melted or annealed with it, so an impurity that was there during growth may be bonded otherwise. Our plane-wave PAW DFT code relaxed each charge at fixed volume and spin, first in r²SCAN (500 eV) from distorted starts and from the neighbouring charges' structures, and then in HSE06 (450 eV) from the best of those, at the k-point (¼, ¼, ¼), with Γ too for the band edges. Spin–orbit coupling and zero-point motion are left out. Charged cells have Kumagai and Oba's correction, and vertical levels that of Gake et al., both in our own code, with the film's dielectric constants from perturbation theory in r²SCAN, at Γ in one to three of its cells.", "known_error": "In our tests, mostly on vacancies, H and main-group guests in oxides and nitrides, a site's thermodynamic level in HSE06 moved by 0.05 eV in VASP at the same structures (root mean square), by 0.2 in a cell four times as large, and by 0.2 with 60% more starts, which moved a mean of six sites by 0.1. Most hardly moved, and a few by 1 eV or more. Those starts moved HSE06's vertical levels by 0.4 eV, and formation energies in both HSE06 and r²SCAN by 0.2, apart from two sites in Si₃N₄. Where we compared them, HSE06's gaps of such cells lay from about 1.5 eV under measured ones (SiO₂ and AlN) to about 1 over (Nb₂O₅), so whether a level near an edge is in a real film's gap isn't settled.", "check_against_measurements": "We found no measured level of an identified defect in an amorphous nitride. In HSE06, eleven vertical levels in amorphous oxides were 0.9 eV from measured absorption, photoemission and detrapping energies (root mean square), which misses our bar of 0.6, though an absorption also has the attraction that these leave out. The error in a change was 1.2 eV, against 2.1 for predicting none. HSE06's thermodynamic levels in two silicate glasses failed against redox potentials in melts: under 80% of pairs were in order, and changes were worse than predicting none. A melt compensates each charge and these cells don't, and the errors follow the defect's charge, by about 1 eV for each unit.", "definitions": "A level is the Fermi level at which two relaxed charges are equal in energy, whatever barrier lies between them. A vertical level keeps the atoms of its first charge, and has no attraction between electron and hole. Each method's edges are its own highest filled and lowest empty levels of the same cell with nothing added. They can be tail states, and they and the film's own traps can lie on the miscoordinated atoms that a fast quench leaves. U is the level at which a charge gains an electron less that at which it loses one. It is given only at sites where every carrier is on or beside the defect, and the spin on the Ge changes in both steps with no bond between anions made or broken, so its mean needn't be the difference of the mean levels. A carrier counts as spread if under about half of it lies in a sphere of 15 atoms' volume. So small a cell can't hold a shallow, hydrogen-like state. A state with no unpaired electron is spin-restricted. Each method has its own state of each charge, which is the lowest that it found, except that one with a spread carrier has to be 0.7 eV lower to count, and one with a carrier trapped elsewhere 0.5 eV. Charges that weren't tried can be lower, as the film itself can trap further carriers. A bond is any contact within 0.45 Å of the covalent radii's sum that no third atom bridges at over 80°. Formation energies have the Fermi level at the method's own valence edge, and exchange atoms with Ge and fcc Al. They leave out what the glass itself gained, where undoing the defect shows a gain. If the Ge held all the change, its formal valence would be the charge plus 3. An atom's spin or share is that in its Voronoi cell.", "charges_tried": ["+1", "0", "−1"], "site": "6 of 6", "place_angstrom": [4.69, 4.04, 8.49], "bonds_of_the_Al_that_was_there_in_r2scan": "N at 1.83, N at 1.89, N at 1.95, N at 2.20 Å", "the_host_cells_atoms_by_number_of_bonds_in_r2scan": {"Al": {"4": 51, "5": 3}, "N": {"3": 1, "4": 49, "5": 4}}, "structure_before_relaxing_made_from_the_r2scan_host": {"lattice_angstrom": [[10.345, -0.01, -0.03], [-0.01, 10.449, 0.136], [-0.03, 0.136, 10.866]], "positions_angstrom": {"Al1": [2.64, 5.75, 8.43], "Al2": [3.62, 6.28, 2.15], "Al3": [2.04, 7.48, 6.22], "Al4": [5.3, 8.12, 1.53], "Al5": [7.94, 7.96, 10.66], "Al6": [5.84, 3.14, 5.08], "Al7": [6.92, 2.48, 2.46], "Al8": [7.65, 4.36, 9.12], "Al9": [6.53, 1.86, 7.75], "Al10": [9.34, 6.82, 5.36], "Al11": [10.36, 9.59, 3.05], "Al12": [4.44, 0.67, 1.73], "Al13": [5.62, 0.11, 3.79], "Al14": [2.45, 4.37, 10.92], "Al15": [2.85, 9.92, 7.93], "Al16": [1.67, 7.42, 3.79], "Al17": [7.8, 7.5, 7.73], "Al18": [8.33, 1.03, 4.96], "Al19": [0.64, 2.03, 5.98], "Al20": [1.8, 2.66, 8.92], "Al21": [5.23, 5.73, 10.55], "Al22": [6.14, 2.59, 10.86], "Al23": [9.36, 6.73, 2.47], "Al24": [0.4, 8.05, 8.86], "Al25": [0.54, 1.56, 3.34], "Al26": [3.15, 2.39, 3.88], "Al27": [5.68, 9.65, 6.61], "Al28": [10.06, 10.11, 10.99], "Al29": [8.53, 9.84, 7.49], "Al30": [0.27, 9.4, 5.95], "Al31": [2.78, 9.32, 10.89], "Al32": [9.11, 4.09, 4.35], "Al33": [3.48, 5.15, 5.01], "Al34": [10.17, 5.59, 10.41], "Al35": [7.68, 0.61, 10.3], "Al36": [5.56, 6.44, 7.21], "Al37": [9.65, 2.34, 0.02], "Al38": [3.6, 1.76, 6.74], "Al39": [4.8, 7.65, 4.52], "Al40": [7.97, 4.5, 6.61], "Al41": [4.19, 0.7, 9.64], "Al42": [6.62, 5.7, 3.8], "Al43": [1.18, 4.6, 2.5], "Al44": [5.08, 8.02, 9.23], "Al45": [2.92, 10.09, 4.82], "Al46": [0.63, 4.9, 7.14], "Al47": [1.4, 7.38, 0.96], "Al48": [4.95, 3.97, 2.18], "Al49": [7.71, 8.61, 4.57], "Al50": [1.81, 1.55, 1.06], "Al51": [8.36, 4.76, 1.29], "Al52": [7.67, 10.29, 2.05], "Al53": [9.46, 1.95, 8.0], "N54": [5.98, 4.13, 9.87], "N55": [0.46, 7.91, 2.46], "N56": [3.27, 7.87, 1.24], "N57": [9.7, 2.33, 4.52], "N58": [6.03, 7.5, 10.78], "N59": [3.22, 0.49, 0.4], "N60": [3.07, 8.22, 4.76], "N61": [5.84, 9.87, 2.08], "N62": [0.7, 6.13, 8.79], "N63": [7.28, 4.28, 4.94], "N64": [0.55, 7.65, 5.19], "N65": [1.05, 10.38, 4.45], "N66": [7.84, 1.72, 0.98], "N67": [8.13, 6.94, 3.87], "N68": [2.37, 2.3, 5.52], "N69": [3.87, 0.68, 3.49], "N70": [0.99, 8.83, 10.5], "N71": [4.44, 6.21, 8.76], "N72": [2.98, 4.07, 9.14], "N73": [9.6, 5.1, 5.93], "N74": [1.31, 5.5, 0.75], "N75": [8.6, 8.37, 6.25], "N76": [0.31, 0.53, 1.61], "N77": [4.03, 4.94, 0.94], "N78": [1.45, 8.81, 7.45], "N79": [6.04, 1.22, 9.56], "N80": [8.82, 8.44, 8.93], "N81": [5.07, 6.1, 5.5], "N82": [7.96, 3.04, 7.82], "N83": [8.89, 6.48, 0.65], "N84": [5.23, 2.29, 1.53], "N85": [1.81, 2.74, 2.59], "N86": [3.94, 10.38, 6.47], "N87": [1.17, 2.86, 10.68], "N88": [6.04, 8.19, 7.69], "N89": [8.58, 10.01, 3.69], "N90": [6.69, 1.64, 4.13], "N91": [2.9, 1.29, 8.42], "N92": [3.86, 9.33, 9.39], "N93": [2.34, 5.64, 6.58], "N94": [5.27, 6.83, 2.89], "N95": [7.3, 5.74, 7.82], "N96": [5.13, 2.9, 6.97], "N97": [8.31, 9.46, 0.56], "N98": [9.69, 4.82, 2.73], "N99": [4.41, 3.75, 4.01], "N100": [9.81, 0.56, 6.61], "N101": [7.1, 0.41, 6.77], "N102": [9.38, 1.06, 9.64], "N103": [6.82, 4.38, 2.23], "N104": [5.96, 9.05, 4.88], "N105": [8.92, 4.17, 10.49], "N106": [0.53, 3.06, 7.61], "N107": [2.39, 5.72, 3.46], "Ge108": [4.69, 4.04, 8.49]}}, "gap_in_hse06_ev": 3.47, "gap_in_r2scan_ev": 2.75, "levels": [{"charges": "+1/0", "above_valence_edge_in_hse06_ev": 1.75, "below_conduction_edge_in_hse06_ev": 1.71, "above_valence_edge_in_r2scan_ev": 1.09}, {"charges": "0/−1", "above_valence_edge_in_hse06_ev": 1.89, "below_conduction_edge_in_hse06_ev": 1.58, "above_valence_edge_in_r2scan_ev": 1.37}], "vertical_levels": [{"from_charge": "+1", "to_charge": "0", "above_valence_edge_in_hse06_ev": 3.35, "below_conduction_edge_in_hse06_ev": 0.12}, {"from_charge": "0", "to_charge": "+1", "above_valence_edge_in_hse06_ev": 0.46, "below_conduction_edge_in_hse06_ev": 3.01}, {"from_charge": "0", "to_charge": "−1", "above_valence_edge_in_hse06_ev": 2.97, "below_conduction_edge_in_hse06_ev": 0.5}, {"from_charge": "−1", "to_charge": "0", "above_valence_edge_in_hse06_ev": 0.95, "below_conduction_edge_in_hse06_ev": 2.52}], "u_by_charge_in_hse06_ev": {"0": 0.14}, "states_in_hse06": [{"charge": "+1", "unpaired_electrons": 0, "lowest_of_the_charges_tried_at_fermi_levels": "below 1.75 eV", "formation_energy_in_r2scan_ev": 2.36, "correction_included_in_hse06_ev": 0.27, "bonds_of_the_added_Ge": "N at 1.82, N at 1.88, N at 1.91, N at 2.08 Å", "unpaired_electrons_tried_in_either_method": [0], "starts": {"HSE06": 1, "r²SCAN": 12}, "largest_force_ev_per_angstrom": 0.024}, {"charge": "0", "unpaired_electrons": 1, "carriers": "on or beside the defect", "lowest_of_the_charges_tried_at_fermi_levels": "above 1.75 eV and below 1.89 eV", "formation_energy_in_r2scan_ev": 3.46, "bonds_of_the_added_Ge": "N at 1.89, N at 1.95, N at 1.97, Al at 2.64 Å", "atoms_with_most_spin": [{"atom": "Ge108", "spin": 0.36}, {"atom": "N96", "spin": 0.16, "from_the_added_atom_angstrom": 2.0, "bonds": "Al at 1.89, Al at 1.90, Ge at 1.97, Al at 2.03 Å"}, {"atom": "N71", "spin": 0.15, "from_the_added_atom_angstrom": 2.5, "bonds": "Al at 1.85, Al at 1.88, Al at 1.94, Al at 2.01 Å"}], "unpaired_electrons_tried_in_either_method": [1], "starts": {"HSE06": 1, "r²SCAN": 12}, "largest_force_ev_per_angstrom": 0.018, "relaxed_positions_of_atoms_that_moved_over_0.15_angstrom": {"N71": [4.29, 6.43, 8.91], "N96": [5.15, 2.72, 6.91], "Ge108": [4.74, 4.06, 8.3]}}, {"charge": "−1", "unpaired_electrons": 0, "carriers": "on or beside the defect", "lowest_of_the_charges_tried_at_fermi_levels": "above 1.89 eV", "formation_energy_in_r2scan_ev": 4.83, "correction_included_in_hse06_ev": 0.11, "bonds_of_the_added_Ge": "N at 1.97, N at 2.01, N at 2.07, Al at 2.43 Å", "unpaired_electrons_tried_in_either_method": [0, 2], "starts": {"HSE06": 1, "r²SCAN": 19}, "largest_force_ev_per_angstrom": 0.025, "relaxed_positions_of_atoms_that_moved_over_0.15_angstrom": {"Al36": [5.44, 6.3, 7.31], "N71": [4.2, 6.54, 9.0], "N96": [5.16, 2.61, 6.86], "Ge108": [4.76, 4.11, 8.13]}}]}